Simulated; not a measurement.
{"formula": "Pt3CuSn", "space_group": "C2/c", "property": "optical response and colour of a metal", "method": {"name": "r²SCAN", "program": "dft", "known_error": "In our tests on 21 metals, its reflectance near 633 nm missed the measured one by 4 percentage points in the median, but by 19 to 28 in copper, TiN and AuAl₂, and in an earlier test by 38 in VN."}, "notes": ["The spectrum is that of independent particles, without local fields or spin–orbit coupling. The free electrons' damping isn't calculated, but taken as 0.1 eV. The transitions between bands are smeared by 0.1 eV, and their lifetimes, which would smooth peaks and dips, are left out.", "A reflectance is a flat surface's at normal incidence, and the colour is that of its mirror reflection in daylight. They and ε are means over polarisations. The film is free-standing and has that mean ε, and the sunlight is AM1.5G. The sphere is far smaller than the wavelength, and a value for a range is a mean over photon energy.", "r²SCAN puts the filled d bands of Cu too high, so any transitions from them begin too low, in a true metal by some tenths of an eV.", "The lowest plasmon is taken as the first energy at which ε₁ rises through zero with an ε₂ under 2, or under 5 if that zero is sharp."], "values": {"unscreened_plasma_energy_of_free_electrons_eV": 5.58, "least_unscreened_plasma_energy_over_polarisations_eV": 5.15, "polarisation_of_plasmon_and_onset": "in the direction in which the crystal conducts best", "lowest_plasmon_eV": null, "interband_onset_eV": null, "reflectance_percent": {"450 nm": 48, "550 nm": 55, "633 nm": 59, "650 nm": 60}, "permittivity_at_633_nm": {"ε1": -5.9, "ε2": 16}, "interband_ε2": {"0.5 eV": 79, "0.75 eV": 37, "1 eV": 26, "1.25 eV": 22, "1.5 eV": 21, "2 eV": 15, "3 eV": 11, "5 eV": 7.0}, "plasmonic_quality_−ε1/ε2_at_633_nm": 0.37, "colour_CIELAB": {"L*": 79, "a*": 1, "b*": 7, "C*": 7}, "sunlight_absorbed_by_an_opaque_piece_percent": 36, "daylight_through_a_10_nm_film_percent": 29, "width_of_hyperbolic_range_eV": 0.0, "absorption_of_a_small_sphere_in_water_um2_per_um3": {"400 to 700 nm": 20, "700 to 1350 nm": 5.4}, "mean_interband_ε2_from_800_to_2500_nm": 32}, "structure": {"cell": {"a": 4.602, "b": 15.121, "c": 4.617, "beta": 104.39}, "sites": [["Pt", "4e", 0, 0.0546, 0.25], ["Pt", "4e", 0, 0.2496, 0.25], ["Pt", "4e", 0, 0.4425, 0.25], ["Cu", "4e", 0, 0.8562, 0.25], ["Sn", "4e", 0, 0.6496, 0.25]], "relaxed_in": "r²SCAN", "starting_structure": "a calculated one from the Alexandria database"}, "ground_state": {"method": "r²SCAN", "program": "dft", "energy_above_hull_meV_per_atom": 56, "magnetic_order": "none"}, "notes_on_the_results": {"notes": ["The free electrons' plasma energy is 5.58 eV (6.2 at 33° from c, 5.3 along b and 5.2 at 48° from a). The plasmon is given for light polarised in the direction in which the crystal conducts best. That polarisation's ε₁ first rises through zero at 4.28 eV, but with an ε₂ of 7.5 that is too damped to count as a plasmon. That polarisation has no plasmon up to 24 eV.", "For light polarised in the direction in which the crystal conducts best, the ε₂ of the transitions between bands is already over 1 at 0.3 eV, the lowest energy that is looked at, so no onset is given.", "At 633 nm, depending on the polarisation, the reflectance runs from 55 to 64%, a contrast of 9 points.", "The absorption of a small sphere of it in water has no strong, clear peak between 0.5 and 5 eV, but rises to 53 μm² per μm³ by 5 eV. The sphere's plasmon needs ε₁ near −3.5 and a small ε₂.", "From 3.72 eV to 4.28 eV, ε₁ is negative for one polarisation and positive for another, and that is the widest of several such stretches. But to count as hyperbolic it has to be larger in size than ε₂ in both, and no such range is 0.05 eV wide. Within that stretch it comes nearest at 3.87 eV, where ε is −0.41 + 8.0i at 30° from c and 0.42 + 8.6i at 45° from a."]}, "run_times": {"this_property": ["r²SCAN single point with independent-particle optics (10 atoms, 450 k-points, 168 bands, k·p interpolation between the k-points): 81 s on 16 vCPUs (AMD EPYC)."]}}